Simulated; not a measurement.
{"formula": "C", "space_group": "Fd-3m", "property": "point defect", "of": {"defect": "Au on C's site"}, "method": {"name": "DD-RSH-CAM supercell at one k-point, with the atoms relaxed from where r²SCAN left them after a search in PBEsol, and corrected for its size, with r²SCAN's changes of energy in a larger supercell of 280 atoms", "program": "VASP 6.6.1, with our DFT code for the band gap and the permittivities, and pydefect 0.10.1 for the correction", "known_error": "Only four levels of V to Ni in semiconductors were checked, which were 0.5 eV from measured ones on average and up to 1.2; those tests had no larger supercell, no relaxation in the hybrid and no 4d or 5d guest. This method failed a later check on impurities of many sorts, though it would have passed without the cases in Ge. It missed 6 of 24 measured levels, and we allowed at most a fifth. With each missed one put at a band edge, it was off by 19% of the gap on average, and a guess of mid-gap by 28%. That leaves out 82 more, which it hadn't settled or hadn't been run for. Of the 17 in hosts other than Ge it missed 3, and was off by 14%, against that guess's 25%."}, "notes": ["Where Au has a partly filled d or f shell, its levels are less sure, since its starting structures and spins come from semilocal functionals, and a hybrid too can misplace such a shell.", "Each charge's spin was chosen at a k-point that splits degenerate levels, and in PBEsol unless another came close there, so a higher one may be the true one. Only the nearest neighbours are listed, so longer bonds may be left out.", "Spin–orbit coupling is left out, though it is strong in the 5d shell of Au, so any level or spin that involves that shell is less sure.", "The remaining notes are on the crystal's structure and ground state.", "A real form can lie above another if it is made at high pressure or temperature. DFT can also misrank two forms, as r²SCAN puts rutile above anatase, and hcp Co above bcc.", "The gap in r²SCAN is typically 20 to 30% too narrow, by our tests."], "caution": "Some of these results are doubtful; see the notes after them.", "values": {"host_band_gap_eV": 5.57, "stable_charges": [2, 1, 0, -1, -2], "transition_levels": [{"charges": "+2/+1", "above_valence_band_eV": 0.82, "below_conduction_band_eV": 4.76}, {"charges": "+1/0", "above_valence_band_eV": 2.29, "below_conduction_band_eV": 3.28}, {"charges": "0/-1", "above_valence_band_eV": 3.32, "below_conduction_band_eV": 2.26}, {"charges": "-1/-2", "above_valence_band_eV": 4.82, "below_conduction_band_eV": 0.75}], "capture_of_a_carrier": {"charge_before": 1, "captures": "electron", "zero_phonon_line_eV": 3.28, "relaxation_energy_eV": 0.11, "mean_phonon_energy_meV": 111, "huang_rhys_factor": null, "classical_barrier_to_nonradiative_capture_eV": 23.42, "emission_peak_if_radiative_eV": 3.18, "emission_width_at_300_K_eV": 0.26}}, "structure": {"origin_choice": 2, "cell": {"a": 3.56}, "sites": [["C", "8a", 0.125, 0.125, 0.125]], "relaxed_in": "r²SCAN", "starting_structure": "a measured one from the Crystallography Open Database"}, "ground_state": {"method": "r²SCAN", "program": "our DFT code", "energy_above_hull_meV_per_atom": 113, "magnetic_order": "none"}, "notes_on_the_results": {"notes": ["Charges from +3 to −3 were calculated, in a supercell of 128 atoms whose images lie 10.1 Å apart. There, at one mean-value k-point, away from Γ, VASP relaxed 23 defect structures with PBEsol, and then, with r²SCAN, the best at each charge that the defect held. A relaxation stops, often at its first step in the second functional, once it is predicted to gain under 4 meV more in the first or 8 meV in the second, and that gain is counted. One that runs out of steps may have up to 50 meV left. The size correction (after Kumagai and Oba) uses a static permittivity of 5.8.", "VASP then relaxed the perfect cell and seven of the defect's structures in DD-RSH-CAM, on the same lattice. The perfect cell's atoms hardly moved. The valence-band top is the perfect cell's highest level, moved by r²SCAN's step from its k-point to the true top, and the gap of 5.6 eV is DD-RSH-CAM's by our DFT code. DD-RSH-CAM's share of exact exchange falls from 100% at short range to 17% at long range, which is the inverse of the crystal's electronic permittivity, and is half way between at 0.3 Å.", "With r²SCAN, VASP also relaxed the states that are stable or nearly so in a larger supercell, of 280 atoms whose images lie 12.8 Å apart, and corrected them likewise. That changed their energies by −0.11 eV at +2, −0.17 eV at +1, −0.21 eV at 0, −0.36 eV at −1 and −0.61 eV at −2. DD-RSH-CAM wasn't run in that cell, and its energies at those charges are given the same changes. A still larger cell might move a level by up to as much again, either way.", "As the Fermi level rises through the gap, the defect's charge goes from +2 to +1, then 0, then −1, then −2. (+2/+1) lies 0.82 eV above the valence-band top and 4.76 eV below the conduction-band bottom. (+1/0) lies 2.29 eV above the valence-band top and 3.28 eV below the conduction-band bottom. (0/−1) lies 3.32 eV above the valence-band top and 2.26 eV below the conduction-band bottom. (−1/−2) lies 4.82 eV above the valence-band top and 0.75 eV below the conduction-band bottom.", "Counting from the valence-band top, the study from r²SCAN's energies, in HSE06's gap of 5.3 eV, has (+2/+1) at 0.80 eV; (+1/0) at 2.19 eV; (0/−1) at 3.29 eV; (−1/−2) at 4.72 eV. That puts (+2/+1) 4.50 eV, (+1/0) 3.11 eV, (0/−1) 2.02 eV and (−1/−2) 0.58 eV below HSE06's conduction-band bottom.", "At a charge of −1, with two unpaired electrons and 61% of the atoms' spin on one Au and two C, it has 4 C at 1.88 to 1.92 Å, where C had 4 C at 1.54 Å. At a charge of −2, with one unpaired electron and 68% of the atoms' spin on one Au and two C, it has 4 C at 1.91 Å, where C had 4 C at 1.54 Å. At a charge of 0, with one unpaired electron and 69% of the atoms' spin on one Au and two C, it has 4 C at 1.86 to 1.92 Å, where C had 4 C at 1.54 Å. At a charge of +1, with two unpaired electrons and 62% of the atoms' spin on one Au and two C, it has 4 C at 1.90 Å, where C had 4 C at 1.54 Å. At a charge of +2, with one unpaired electron and 69% of the atoms' spin on one Au and two C, it has 4 C at 1.90 Å, where C had 4 C at 1.54 Å.", "The defect's own relaxation in DD-RSH-CAM gained 0.01 eV at +3, 0.01 eV at +2, 0.01 eV at +1, 0.01 eV at 0, 0.01 eV at −1, 0.01 eV at −2 and 0.01 eV at −3.", "At a charge of +1 the defect can capture an electron from the conduction-band bottom, which frees 3.28 eV. The atoms then move, by 1.7 amu^½ Å in mass-weighted distance, and give 0.11 eV to phonons, so the emission peaks at 3.18 eV. By the forces that set off that motion, the phonons' mean energy is 111 meV, and so the Huang–Rhys factor is 1.0. That makes the band 0.26 eV wide at half its height in the cold, and 0.26 eV at 300 K. The two states' parabolas cross 23.4 eV up, which is the classical barrier to capture without light. Any error in DD-RSH-CAM's gap passes into these energies. Stiff modes rule the phonons' mean energy, and far softer ones the atoms' motion, so that Huang–Rhys factor can't be trusted. This isn't the light of a transition within Au's own d or f shells, which wasn't calculated. This hybrid's light wasn't checked against measurement.", "In r²SCAN another spin lay about as low at a charge of +1. The hybrid may not have been run with that spin, so such a charge may be more stable than it seems here.", "The functionals r²SCAN, HSE06 and DD-RSH-CAM agree that this defect can turn positive (a donor level) or negative (an acceptor level), and that it is stable at a charge of +2, +1, 0, −1 and −2. A level counts here however deep it is, and needn't dope the crystal. Of the levels that can be compared, (+2/+1) differs most: r²SCAN, HSE06 and DD-RSH-CAM put it 15%, 12% and 15% of the way up their gaps, and differ by 3% of the gap. These results aren't independent: each hybrid starts from r²SCAN's structures and spins and tries no other charge, and r²SCAN takes HSE06's band edges.", "Across a series of dopants on C's site in this crystal, r²SCAN, HSE06 and DD-RSH-CAM agree on the trend of the levels that all three give as values. Among 16 dopants, 226 pairs of those levels have the same charges and lie at least 5% of the gap apart in some functional, and all three put 226 of these pairs in the same order. That leaves out any level that one of them doesn't settle, on which they may agree less. On whether a dopant can turn positive, negative, both or neither anywhere in the gap, they agree for 14 of the 15 whose stable charges all three give.", "The remaining notes are on the crystal's structure and ground state.", "Another structure of this formula, a measured one (COD 1200018) in space group R-3m, whose strongest bonds, judged by their lengths, form layers, lies 113 meV per atom below the crystal."]}, "run_times": {"this_property": ["Our DFT code, r²SCAN DFPT permittivity and Born charges with their ground state (2 atoms, 9×9×9 k-mesh, further k-points of its own for the field's response): 3 s on 4 vCPUs (Intel Xeon 6975P-C).", "Our DFT code, RPA@r²SCAN dielectric matrix at one q-point with its ground state (2 atoms, 3×3×3 k-mesh, 101 empty bands, 150 eV screening cutoff): 1 s on 4 vCPUs (AMD EPYC).", "Our DFT code, DD-RSH-CAM single point (2 atoms, 432 k-points): 1 s on 16 vCPUs (AMD EPYC).", "Our DFT code, DD-RSH-CAM's screened stand-in single point with band energies (2 atoms, 432 k-points, bands at 2 k-points): 2 s on 16 vCPUs (AMD EPYC).", "Our DFT code, r²SCAN single point (2 atoms, 9×9×9 k-mesh): 3 s on 4 vCPUs (AMD EPYC).", "Our DFT code, HSE06 single point with band energies (2 atoms, 432 k-points, bands at 2 k-points): 3 s on 16 vCPUs (Intel Xeon).", "Our DFT code, r²SCAN single point with band energies (2 atoms, 12×12×12 k-mesh, bands at 4 k-points): 2 s on 4 vCPUs (AMD EPYC).", "Our DFT code, r²SCAN DFPT Γ-point phonons, permittivity and Born charges with their ground state (2 atoms, 9×9×9 k-mesh, further k-points of its own for the field's response): 4 s on 4 vCPUs (AMD EPYC).", "pydefect, finite-size charge corrections, 39 runs: 1 to 3 s each on 4 vCPUs (AMD EPYC), summing to 83 s.", "Its runs, timed or not, include those on the perfect crystal, and the semilocal search for the defect's structures."]}}